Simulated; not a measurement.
{"material": "amorphous Ti₉₂Nb₈ oxide", "family": "optical oxide films and glasses", "design": {"base": "Ti", "second": "Nb", "second_percent": 8, "third": null, "third_percent": 0, "fourth": null, "fourth_percent": 0}, "nominal_atomic_percent": {"Nb": 2.63, "O": 67.11, "Ti": 30.26}, "method": "One cell of this glass, which learned potentials quenched from the melt and DFT then relaxed. One cell's values scatter about the glass's. Springs kept the hot anions from pairing. So fast a quench leaves more disorder than a real glass has, and the composition may really crystallise or unmix. VASP then calculated the cells in r²SCAN+rVV10 at one k-point, without spin. A learned potential proposes how the ions follow a strain or a field, and directions in which it slides are pinned. That can leave one cell's modulus a fifth too high. The moduli are Voigt's averages, an upper bound. Neighbours are counted within 1.32 times the cation's usual distance to its three nearest anions, and their means are over the cations. The mean bond length averages each kind of bond's median. The formation energy is from the elements' crystals and molecules, with no correction. The electrons' responses are plain r²SCAN's. The spectrum is of independent electrons on a finer mesh, with the empty bands raised by HSE06's shift. Tauc's line is fitted where α is 30,000 to 200,000 per cm, and no gap is given where it ends well below the cells' lowest transitions. The index is at 633 nm, from ε∞ in a finite field, with that spectrum's dispersion.", "check_against_measurements": {"summary": "Against measurements on dense films and bulk glasses of oxides and oxynitrides, this method's mean error, and its root-mean-square error in a change, were: density 1% low and 5% (45 cases); Young's modulus 18% low and 21% (29 cases); index 1% high and 3% (34 cases); dielectric constant κ 3% low and 37% (76 cases); Tauc gap 13% low and 23% (31 cases, and 1 with no value). Over amorphous materials of all sorts, they were 1% high and 2% for 50 bond lengths, and 1% high and 13% for 53 coordination numbers. No formation energy or thermal conductivity was compared.", "properties": {"density": {"bar": "met", "least_change_taken_as_resolved": "12%"}, "Young's modulus": {"bar": "missed, with an error in a change of 21% (23% among films), against a bar of 11% and 64% for predicting no change", "least_change_taken_as_resolved": "26%"}, "refractive index": {"bar": "missed, with an error in a change of 4.1% among films, against a bar of 3.5% and 19% for predicting no change", "least_change_taken_as_resolved": "7%"}, "dielectric constant κ": {"bar": "missed, with an error in a change of 37% (45% among films), against a bar of 15% and 90% for predicting no change", "least_change_taken_as_resolved": "57%"}, "Tauc gap": {"bar": "missed, with an error in a change of 23%, against a bar of 9% and 39% for predicting no change", "least_change_taken_as_resolved": "26%"}, "mean bond length": {"bar": "missed, with an error in a change of 2.7% among films, against a bar of 2% and 22% for predicting no change", "least_change_taken_as_resolved": "4%"}, "mean coordination number": {"bar": "missed, with an error in a change of 13% (15% among films), against a bar of 10% and 69% for predicting no change", "least_change_taken_as_resolved": "17%"}}}, "atoms_in_the_cell": {"Nb": 4, "O": 68, "Ti": 29}, "density_g_per_cm3": 3.961, "youngs_modulus_gpa": 104.801, "mean_coordination": 5.455, "mean_bond_length_angstrom": 1.927, "formation_energy_ev_per_atom": -3.23, "bulk_modulus_gpa": 81.855, "shear_modulus_gpa": 40.728, "failures": [], "structure_from_the_learned_potential": {"cubic_cell_side_angstrom": 10.601, "positions_angstrom": {"Nb": [[8.963, 4.607, 7.12], [2.975, 0.898, 3.122], [4.273, 4.701, 3.384], [7.152, 3.578, 1.269]], "O": [[2.535, 5.407, 3.978], [9.975, 6.149, 7.03], [1.177, 0.593, 4.223], [3.15, 4.334, 10.399], [7.949, 4.064, 5.677], [6.752, 1.58, 5.191], [0.397, 0.677, 9.149], [6.524, 10.379, 7.32], [4.772, 8.344, 8.047], [2.561, 10.149, 8.403], [5.44, 8.549, 1.854], [6.838, 2.461, 8.106], [7.712, 4.337, 3.156], [4.934, 5.579, 8.004], [10.361, 9.082, 3.25], [6.562, 7.284, 6.354], [2.772, 1.708, 10.363], [7.292, 1.983, 0.1], [2.024, 2.5, 7.855], [1.147, 4.86, 1.315], [2.882, 9.607, 3.366], [6.279, 4.276, 10.283], [9.55, 0.857, 1.079], [4.299, 0.594, 1.768], [5.48, 6.3, 3.465], [7.75, 10.126, 2.945], [4.167, 1.3, 6.864], [1.704, 7.324, 1.957], [1.105, 7.641, 10.157], [1.169, 5.284, 9.11], [8.769, 9.589, 5.762], [10.382, 3.316, 6.594], [2.704, 4.832, 6.708], [4.615, 3.904, 5.03], [3.882, 6.074, 1.544], [7.867, 7.431, 4.03], [1.494, 1.698, 1.928], [9.475, 6.219, 9.788], [0.606, 2.872, 10.32], [1.955, 7.314, 7.526], [7.467, 6.345, 1.452], [6.117, 7.118, 10.187], [7.259, 2.031, 2.522], [3.373, 6.585, 9.556], [1.577, 9.477, 6.041], [8.981, 4.143, 0.948], [3.651, 8.969, 10.533], [10.066, 5.247, 4.017], [1.139, 9.872, 0.946], [5.516, 4.066, 2.064], [1.143, 7.303, 4.655], [7.394, 5.291, 8.047], [9.104, 8.597, 0.501], [10.244, 8.743, 8.022], [4.239, 3.301, 8.301], [4.101, 1.318, 4.476], [9.958, 6.737, 2.106], [9.48, 2.17, 4.228], [3.968, 7.258, 5.469], [3.242, 3.253, 2.52], [6.808, 10.164, 0.22], [8.506, 0.203, 8.709], [7.741, 8.022, 8.606], [4.996, 0.59, 9.489], [1.983, 2.841, 5.12], [5.622, 9.456, 4.852], [9.467, 3.655, 8.814], [0.067, 0.93, 6.77]], "Ti": [[7.811, 2.777, 4.291], [8.104, 7.308, 10.409], [3.156, 4.927, 8.579], [2.287, 3.186, 0.923], [6.075, 7.057, 8.135], [5.534, 0.449, 5.791], [2.357, 6.209, 0.499], [3.229, 8.372, 8.891], [4.972, 9.952, 0.655], [0.347, 6.931, 8.476], [8.693, 9.11, 4.028], [2.446, 6.491, 5.781], [3.452, 1.297, 8.76], [5.585, 6.862, 1.41], [6.035, 4.045, 8.56], [1.358, 9.261, 4.281], [0.361, 1.963, 5.235], [8.202, 9.493, 7.535], [8.578, 5.99, 3.086], [6.854, 0.94, 9.091], [3.394, 2.966, 6.186], [0.609, 0.908, 0.438], [0.854, 6.021, 3.2], [7.838, 0.563, 1.425], [10.269, 4.505, 10.379], [0.278, 2.344, 8.265], [0.84, 10.043, 7.603], [0.271, 8.324, 1.153], [5.713, 7.654, 4.846]]}}, "structure_relaxed_by_dft": {"cubic_cell_side_angstrom": 10.608, "positions_angstrom": {"Nb": [[8.955, 4.602, 7.133], [2.966, 0.9, 3.121], [4.293, 4.715, 3.386], [7.157, 3.563, 1.263]], "O": [[2.524, 5.391, 4.002], [9.996, 6.137, 7.042], [1.176, 0.583, 4.223], [3.137, 4.339, 10.402], [7.956, 4.071, 5.675], [6.764, 1.577, 5.18], [0.393, 0.668, 9.156], [6.498, 10.398, 7.326], [4.779, 8.344, 8.043], [2.57, 10.16, 8.399], [5.438, 8.556, 1.855], [6.837, 2.495, 8.119], [7.747, 4.336, 3.136], [4.932, 5.593, 8.035], [10.376, 9.069, 3.245], [6.591, 7.328, 6.353], [2.751, 1.709, 10.366], [7.291, 1.985, 0.089], [2.004, 2.494, 7.855], [1.144, 4.86, 1.32], [2.881, 9.607, 3.37], [6.234, 4.298, 10.33], [9.57, 0.843, 1.053], [4.276, 0.583, 1.755], [5.493, 6.292, 3.463], [7.757, 10.117, 2.927], [4.176, 1.341, 6.87], [1.716, 7.32, 1.973], [1.094, 7.619, 10.193], [1.177, 5.297, 9.146], [8.788, 9.597, 5.758], [10.365, 3.299, 6.602], [2.694, 4.841, 6.732], [4.611, 3.915, 5.052], [3.903, 6.039, 1.552], [7.867, 7.447, 4.01], [1.494, 1.703, 1.929], [9.473, 6.227, 9.781], [0.592, 2.878, 10.332], [1.979, 7.303, 7.552], [7.466, 6.376, 1.441], [6.114, 7.13, 10.176], [7.313, 2.014, 2.511], [3.377, 6.606, 9.596], [1.579, 9.461, 6.06], [8.969, 4.163, 0.924], [3.659, 8.984, 10.521], [10.058, 5.279, 4.05], [1.16, 9.874, 0.95], [5.53, 3.966, 2.15], [1.163, 7.304, 4.664], [7.388, 5.295, 8.069], [9.12, 8.597, 0.509], [10.279, 8.726, 8.053], [4.218, 3.321, 8.301], [4.139, 1.281, 4.456], [9.979, 6.714, 2.095], [9.498, 2.175, 4.229], [3.995, 7.251, 5.46], [3.22, 3.263, 2.526], [6.813, 10.166, 0.195], [8.503, 0.208, 8.682], [7.74, 8.048, 8.61], [4.991, 0.612, 9.495], [2.005, 2.807, 5.127], [5.635, 9.463, 4.864], [9.481, 3.663, 8.819], [0.06, 0.918, 6.768]], "Ti": [[7.83, 2.783, 4.281], [8.112, 7.319, 10.409], [3.134, 4.961, 8.611], [2.276, 3.2, 0.946], [6.095, 7.06, 8.127], [5.506, 0.479, 5.754], [2.352, 6.216, 0.511], [3.237, 8.381, 8.873], [4.977, 9.953, 0.652], [0.328, 6.957, 8.465], [8.705, 9.115, 4.02], [2.464, 6.502, 5.784], [3.447, 1.3, 8.769], [5.584, 6.874, 1.378], [6.012, 4.057, 8.595], [1.361, 9.277, 4.289], [0.37, 1.967, 5.251], [8.146, 9.516, 7.505], [8.589, 5.995, 3.078], [6.85, 0.945, 9.076], [3.404, 3.013, 6.221], [0.632, 0.895, 0.426], [0.861, 6.024, 3.226], [7.859, 0.545, 1.409], [10.289, 4.52, 10.389], [0.266, 2.343, 8.276], [0.841, 10.053, 7.611], [0.28, 8.326, 1.167], [5.744, 7.667, 4.83]]}}, "run_times": ["melt and quench on the learned potential PET-MAD-S 1.6, 6 runs (100 to 101 atoms): 7,692 to 8,752 s each on 4 vCPUs (AMD EPYC).", "r²SCAN+rVV10 relaxation in VASP, 6 runs (100 to 101 atoms): 389 to 8,780 s each on 16 vCPUs (AMD EPYC, Intel Xeon).", "r²SCAN response to a field in VASP, 4 runs (100 to 101 atoms): 1,109 to 1,832 s each on 16 vCPUs (AMD EPYC, Intel Xeon).", "r²SCAN+rVV10 force constants in VASP, 4 runs (100 to 101 atoms): 768 to 2,057 s each on 16 vCPUs (AMD EPYC, Intel Xeon).", "r²SCAN+rVV10 elastic constants in VASP, 6 runs (100 to 101 atoms): 2,105 to 4,364 s each on 16 vCPUs (AMD EPYC, Intel Xeon).", "HSE06 levels in VASP, 4 runs (100 to 101 atoms): 173 to 356 s each on 16 vCPUs (AMD EPYC, Intel Xeon).", "r²SCAN optical spectrum in VASP, 4 runs (100 to 101 atoms): 622 to 1,093 s each on 16 vCPUs (AMD EPYC, Intel Xeon)."]}